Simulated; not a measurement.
{"formula": "HfNbN", "space_group": "P4/nmm", "property": "plasma frequency and Fermi velocity", "method": {"name": "r²SCAN", "program": "The DFT code and BoltzTraP2 26.3.1", "known_error": "In our tests on 28 metals, its plasma frequencies missed the measured ones by 13% in the median and were mostly too high, most of all in the magnets Fe and FeSn, at 1.7 and 2.6 times the measured."}, "notes": ["BoltzTraP2 interpolated the bands from 1440 irreducible k-points. The sums over the Fermi surface are at 300 K, without spin–orbit coupling. The plasma frequency is Drude's, unscreened. All electrons are taken to have one mean free path λ, which isn't calculated. Correlations that make electrons heavier are left out."], "values": {"plasma_frequency_eV": 4.56, "rms_fermi_velocity_1e5_m_per_s": 4.85, "resistivity_times_mean_free_path_1e-16_ohm_m2": 12.4, "lowest_plasma_frequency_eV": 4.3, "highest_plasma_frequency_eV": 4.68, "resistivity_times_mean_free_path_along_best_axis_1e-16_ohm_m2": 12.2, "resistivity_times_mean_free_path_along_worst_axis_1e-16_ohm_m2": 12.8}, "structure": {"origin_choice": 2, "cell": {"a": 3.285, "c": 7.812}, "sites": [["Hf", "2c", 0.25, 0.25, 0.149], ["Nb", "2c", 0.25, 0.25, 0.5852], ["N", "2c", 0.25, 0.25, 0.8688]], "relaxed_in": "r²SCAN", "starting_structure": "a calculated one from the Alexandria database"}, "ground_state": {"method": "r²SCAN", "program": "dft", "energy_above_hull_meV_per_atom": 45, "magnetic_order": "none"}, "notes_on_the_results": {"notes": ["The plasma frequency is 4.68 eV in the ab plane and 4.30 along c, with a root mean square of 4.56. On their own k-mesh, these sums have 0.48 states per eV and atom at the Fermi level.", "The resistivity times λ is 12.2 × 10⁻¹⁶ Ω m² in the ab plane and 12.8 along c, with a harmonic mean of 12.4."]}, "run_times": {"this_property": ["r²SCAN single point with band energies, 5 runs (6 atoms, 576 k-points): from 11 s (bands at 92 k-points) to 39 s (bands at 320 k-points) on 4 vCPUs (Intel Xeon), summing to 1.9 min.", "r²SCAN single point with band energies, 2 runs (6 atoms, 576 k-points): 6 s (bands at 544 k-points) and 17 s (bands at 1,440 k-points) on 16 vCPUs.", "BoltzTraP2, band interpolation and Boltzmann transport, 4 runs (6 atoms, 4 bands): from 4 s (92 irreducible k-points) to 25 s (1,440 irreducible k-points) on 4 vCPUs (AMD EPYC), summing to 43 s.", "Together these used 17 vCPU-minutes."]}}